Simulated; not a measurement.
{"formula": "BaYCuTe2Se", "space_group": "Cmcm", "property": "point defect", "of": {"defect": "Mg on Cu's site"}, "method": {"name": "r²SCAN+rVV10 supercell at one k-point, searched from several starting structures in PBEsol, corrected for its size, and set against HSE06's band edges", "program": "VASP 6.6.1, with our DFT code for the band edges and the permittivity, and pydefect 0.10.1 for the correction"}, "notes": ["Charges from +1 to −1 were calculated, in a supercell of 48 atoms whose images lie 9.8 Å apart. There, at one mean-value k-point, away from Γ, VASP relaxed ten defect structures with PBEsol, and then, with r²SCAN+rVV10, the best at each charge that the defect held. A relaxation stops, often at its first step in the second functional, once it is predicted to gain under 4 meV more in the first or 8 meV in the second, and that gain is counted. One that runs out of steps may have up to 50 meV left. The size correction (after Kumagai and Oba) uses a static permittivity of 13.5 to 15.3 by axis.", "Only the nearest neighbours are listed, so longer bonds may be left out.", "The remaining notes are on the crystal's structure and ground state.", "r²SCAN+rVV10 puts Cu's and Ag's filled d levels too high, so such a compound's gap is typically 0.6 to 1.1 eV too narrow, and can close.", "With spin–orbit coupling a gap in r²SCAN+rVV10 is usually too narrow, so it needn't be nearer the real one than the gap without."], "caution": "Some of these results are doubtful; see the notes after them.", "values": {"host_band_gap_eV": 1.27, "stable_charges": [1, 0], "transition_levels": [{"charges": "+1/0", "above_valence_band_eV": 1.24, "below_conduction_band_eV": 0.03, "kind": "shallow donor"}], "formation_energy_with_fermi_level_at_valence_band_top_eV": {"+1": -0.1, "0": 1.14}, "formation_energy_with_fermi_level_in_mid_gap_eV": 0.53, "growth_for_these_energies": {"favours_the_defect": "most", "chemical_potentials_from_elements_at_0_K_eV": {"Mg": -1.87, "Cu": 0.0}, "in_equilibrium_with": ["elemental Cu", "solid BaYCuTe₃ from the Materials Project", "solid BaTe from the Materials Project", "solid MgSe from the Materials Project", "solid BaY₂Se₄ from the Materials Project"]}}, "structure": {"cell": {"a": 4.327, "b": 14.663, "c": 10.849}, "sites": [["Ba", "4c", 0, 0.2693, 0.25], ["Y", "4a", 0, 0, 0], ["Cu", "4c", 0, 0.5293, 0.25], ["Te", "8f", 0, 0.3595, 0.5609], ["Se", "4c", 0, 0.9383, 0.25]], "relaxed_in": "r²SCAN+rVV10", "starting_structure": "a calculated one from the Open Quantum Materials Database"}, "ground_state": {"method": "r²SCAN+rVV10", "program": "our DFT code", "energy_above_hull_meV_per_atom": 0, "magnetic_order": "none"}, "notes_on_the_results": {"notes": ["Aligned by the mean electrostatic potential, HSE06's valence-band top lies 0.40 eV below r²SCAN+rVV10's, and its conduction-band bottom 0.06 eV above r²SCAN+rVV10's, whose gap is 0.80 eV with the supercell's settings. These values leave out spin–orbit coupling, which narrows the ground state's gap by 0.14 eV. Unless it is said below, a deep level stays put while those edges move, so its depth changes by that edge's shift.", "The level (+1/0) is shallow: no deeper state of its electron was found by a search that began in PBEsol, and a hydrogen-like model with a calculated band mass of 0.46 free-electron masses binds it by roughly 0.03 eV.", "At a charge of +1, it has 2 Se at 2.55 Å and 2 Te at 2.70 Å, where Cu had 2 Se at 2.54 Å and 2 Te at 2.62 Å.", "At a charge of −1 the extra electrons spread widely from each of the search's usual starting structures that settled in PBEsol, whose conduction band lies too low. So four distorted starting structures were relaxed again at a k-point where that band lies 0.52 eV higher. None gave a settled structure with those electrons localised in the gap. A DX centre isn't ruled out.", "With the Fermi level less than 0.10 eV above the valence-band top its energy is below zero, so it would form until it had pushed the Fermi level back."], "on_the_method": {"known_error": "Twenty donors' levels were 0.15 eV from measured ones on average, but the seven deeper than 0.1 eV were 0.4 off and the worst 1.4; formation energies were 0.5 eV off for Schottky and Frenkel pairs, nearly all in halides, and a like calculation of neutral oxygen vacancies was 0.8 eV off."}}, "run_times": {"this_property": ["Our DFT code, r²SCAN single point, 2 runs (12 atoms): 13 s (48 k-points) and 18 s (120 k-points) on 4 vCPUs (AMD EPYC).", "Our DFT code, r²SCAN single point with band energies (12 atoms, 80 k-points, bands at 71 k-points): 13 s on 16 vCPUs (AMD EPYC).", "Our DFT code, r²SCAN single point with band energies (12 atoms, 80 k-points, bands at 15 k-points): 19 s on 4 vCPUs (AMD EPYC).", "Our DFT code, HSE06 single point with band energies (12 atoms, 60 k-points, bands at 2 k-points): 3.5 min on 16 vCPUs (Intel Xeon).", "Our DFT code, HSE06 single point (12 atoms, 60 k-points): 2.0 min on 16 vCPUs (Intel Xeon).", "Our DFT code, r²SCAN single point with band energies (12 atoms, 81 k-points, bands at 4 k-points): 17 s on 4 vCPUs (Intel Xeon).", "Our DFT code, r²SCAN DFPT Γ-point phonons, permittivity and Born charges with their ground state (12 atoms, 80 k-points, 240-point k-mesh for the density and further k-points of its own for the field's response): 2.9 min on 16 vCPUs (Intel Xeon).", "pydefect, finite-size charge corrections, 9 runs: 2 to 3 s each on 4 vCPUs (AMD EPYC), summing to 21 s.", "Its runs, timed or not, include those on the perfect crystal, and any on an element, but not those behind its hull of competing phases."]}}